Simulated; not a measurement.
{"material": "ErZn₁₂ on ZnO(10-10)", "family": "contacts to zinc oxide and gallium oxide", "design": {"semiconductor": "ZnO", "face": "(10-10)", "contact": "ErZn12"}, "name": "ErZn₁₂ on ZnO(10-10)", "semiconductor": "ZnO", "semiconductor_face": "(10-10)", "contact": "ErZn12", "contact_structure": "relaxed from COD 1524775", "contact_space_group": "I4/mmm", "spin": "none, so any magnetic order is left out", "terminating_element": null, "segregated_element": null, "method": "Periodic cells of alternating semiconductor and contact, each with two interfaces and its own orientation of the contact, which takes the strain. The learned potential PET-MAD chose each cell's endings and arrangement. Our DFT code then relaxed all but the semiconductor's middle in r²SCAN (PAW, 480 eV). That build's own runs of the bulk crystals set its energies and levels against tables of the crystals' lattices, energies of formation and HSE06 band edges. A barrier joins r²SCAN's Fermi level to the bulk's HSE06 band edges through the electrostatic potential in that middle, with spin–orbit coupling in the valence edge. It and the interface energy are means of the cell's two interfaces. The interface energy is against the bulk semiconductor and the strained contact, whose strain energy is the learned potential's, at the chemical potentials given, which are in the middle of any range that is left free, and against the pure element for any added atoms. That with no reservoir has each cell at the potentials that favour it least, of those that the two crystals allow. A relaxation has settled once its forces are under 0.12 eV/Å and the next step promises under 0.03 eV, or once they are under 0.35 eV/Å and two steps have gained under 0.03 eV.", "check_against_measurements": {"summary": "This method failed its comparison with measurements on such contacts. Against published electron barriers of 28 contacts on ZnO and β-Ga₂O₃, it was 0.57 eV off (root mean square), and 0.28 eV too low on average. The difference between two contacts was 0.75 eV off, which is worse than the 0.25 eV of predicting none, as it makes barriers vary with the metal far more than measured ones do. Compounds and interface energies are unchecked. That comparison came before the search was made to favour stoichiometric faces, and a rerun of most of its cases was still worse than predicting none. The calculated gaps of ZnO and β-Ga₂O₃ are only 2.50 and 4.19 eV, against a measured 3.35 (as quoted in Allen's thesis, University of Canterbury, 2008) and 4.88 (as quoted by Mock et al., Physical Review B 96, 245205, 2017), so hole barriers are probably too low. So these values are this method's, and aren't known to be a real contact's.", "properties": {}}, "notes": ["the 4f electrons of Er are held in the core, as for a trivalent atom", "every interface is clean and at 0 K; the search lets the outer 3 to 4 Å of each crystal mix, which for a reactive metal can take up most or all of the contact, as that may be only 11 Å thick", "the search is short and can miss the lowest arrangement, and the barriers have no image lowering or band bending", "the k-mesh is shifted to leave out the zone's centre, so states at a band's very edge aren't sampled; a negative barrier means that the Fermi level lies in the band, and its size is rough", "VASP supplied the band edges' small steps from the k-mesh to the true extrema, and the spin–orbit shift", "the learned potential was given Y in place of Er", "in choosing the cells, any more or less O than a stoichiometric face has was priced at whichever end of the semiconductor's range of chemical potentials favours it least"], "caution": "Some of these results are doubtful; see the notes after them.", "electron_barrier_eV": -0.17, "hole_barrier_eV": 2.67, "hse06_band_gap_eV": 2.5, "interface_energy_J_per_m2": 0.31, "interface_energy_with_no_reservoir_J_per_m2": 0.78, "values_are": "means over the cells", "cells_without_a_result": 0, "barrier_standard_error_eV": 0.27, "barrier_standard_error_is": "from the 0.27 eV by which such a contact's cells usually scatter", "chemical_potentials_against_the_elements_eV": {"Zn": -0.11, "O": -3.16, "Er": -1.35}, "cells": [{"contact_face": "(110)", "contact_strains_percent": [5.1, 2.0], "area_angstrom2": 67.7, "formula": "Er7O61Zn110", "electron_barrier_eV": -0.17, "hole_barrier_eV": 2.67, "interface_energy_J_per_m2": 0.31, "rough_electron_barriers_at_the_semiconductors_upper_and_lower_faces_from_the_field_in_its_middle_eV": [-0.11, -0.23], "k_mesh": [6, 2, 1], "largest_force_eV_per_angstrom": 0.072, "relaxation_settled": true, "thickest_mixed_layer_angstrom": 2.3, "contact_atoms": 58, "contact_atoms_over_3.6_angstrom_from_the_semiconductors": 32, "structure_from_the_learned_potential": {"lattice_angstrom": [[0.0, 5.226, 0.0], [-12.955, 0.0, 0.0], [6.193, -2.289, 35.212]], "species": ["Zn", "Zn", "Zn", "Zn", "Zn", "Zn", "Zn", "Zn", "Zn", "Zn", "Zn", "Zn", "Zn", "Zn", "Zn", "Zn", "Er", "Zn", "Er", "Zn", "Zn", "Er", "O", "O", "O", "O", "O", "O", "O", "Zn", "Zn", "O", "Zn", "Zn", "Zn", "Zn", "O", "Zn", "O", "O", "O", "Zn", "O", "O", "O", "O", "Zn", "Zn", "Zn", "Zn", "Zn", "O", "Zn", "O", "Zn", "O", "Zn", "O", "Zn", "O", "Zn", "O", "Zn", "O", "Zn", "O", "Zn", "O", "Zn", "O", "Zn", "O", "Zn", "O", "Zn", "O", "Zn", "O", "Zn", "O", "Zn", "O", "Zn", "O", "Zn", "O", "Zn", "O", "Zn", "O", "Zn", "O", "Zn", "O", "Zn", "O", "Zn", "O", "Zn", "O", "Zn", "O", "Zn", "O", "Zn", "O", "Zn", "O", "Zn", "O", "Zn", "O", "Zn", "O", "Zn", "Zn", "Zn", "Zn", "O", "O", "O", "O", "Zn", "O", "Zn", "Zn", "Zn", "O", "O", "O", "O", "O", "O", "Zn", "Zn", "O", "Zn", "Zn", "O", "Zn", "Er", "Zn", "Er", "Zn", "Zn", "Zn", "Zn", "Zn", "Zn", "Zn", "Zn", "Zn", "Zn", "Zn", "Zn", "Zn", "Zn", "Zn", "Zn", "Zn", "Zn", "Zn", "Zn", "Zn", "Zn", "Zn", "Zn", "Zn", "Er", "Er", "Zn", "Zn", "Zn", "Zn", "Zn", "Zn", "Zn", "Zn"], "cartesian_positions_angstrom": [[-7.93, 1.136, -15.722], [-7.948, 3.626, -15.449], [-1.354, 3.704, -15.264], [-1.345, 1.077, -15.276], [-5.72, 5.07, -15.129], [-10.299, 4.595, -14.813], [-11.971, 2.406, -14.544], [-3.804, 1.326, -14.233], [-6.344, 1.85, -13.662], [-12.653, 5.047, -13.646], [-8.426, 5.395, -13.398], [-4.058, 3.713, -13.621], [-2.17, 5.143, -13.004], [-8.557, 2.691, -12.605], [-10.682, 1.062, -12.633], [-6.41, 4.159, -12.83], [-1.177, 2.516, -12.343], [-10.946, 3.576, -12.345], [-4.638, 0.625, -10.85], [-1.519, 5.171, -10.543], [-11.447, 5.285, -10.408], [-8.248, 5.164, -10.464], [-1.543, 3.086, -10.328], [-4.773, 2.724, -10.371], [-11.399, 3.275, -10.296], [-8.16, 3.018, -10.225], [-6.405, 0.499, -9.484], [-3.185, 0.083, -9.41], [-0.062, 0.574, -9.382], [-3.23, 3.148, -9.33], [-6.449, 2.609, -9.367], [-9.882, 0.605, -9.246], [-12.914, 2.554, -9.273], [-9.864, 2.593, -9.291], [-0.013, 5.196, -7.476], [-6.451, 5.193, -7.499], [-12.952, 3.219, -7.462], [-3.222, 5.244, -7.422], [-6.467, 3.211, -7.523], [-3.228, 3.214, -7.418], [-9.73, 3.219, -7.448], [-9.755, 5.19, -7.364], [-8.07, 0.604, -6.582], [-4.866, 0.616, -6.568], [-1.609, 0.619, -6.537], [-11.378, 0.616, -6.518], [-8.088, 2.593, -6.543], [-4.863, 2.6, -6.524], [-1.606, 2.595, -6.503], [-11.346, 2.591, -6.494], [-4.859, 0.003, -4.655], [-4.861, 3.248, -4.684], [-1.616, 0.0, -4.644], [-1.618, 3.249, -4.668], [-11.343, -0.002, -4.632], [-11.335, 3.25, -4.663], [-8.093, 0.002, -4.661], [-8.094, 3.244, -4.697], [-6.478, 2.62, -3.74], [-6.478, 0.64, -3.74], [-3.239, 2.62, -3.74], [-3.239, 0.64, -3.74], [0.0, 2.62, -3.74], [0.0, 0.64, -3.74], [-9.716, 2.62, -3.74], [-9.716, 0.64, -3.74], [-3.239, 0.008, -1.87], [-3.239, 3.253, -1.87], [0.0, 0.008, -1.87], [0.0, 3.253, -1.87], [-9.716, 0.008, -1.87], [-9.716, 3.253, -1.87], [-6.478, 0.008, -1.87], [-6.478, 3.253, -1.87], [-4.858, 2.62, -0.935], [-4.858, 0.64, -0.935], [-1.619, 2.62, -0.935], [-1.619, 0.64, -0.935], [-11.336, 2.62, -0.935], [-11.336, 0.64, -0.935], [-8.097, 2.62, -0.935], [-8.097, 0.64, -0.935], [-1.619, 0.008, 0.935], [-1.619, 3.253, 0.935], [-11.336, 0.008, 0.935], [-11.336, 3.253, 0.935], [-8.097, 0.008, 0.935], [-8.097, 3.253, 0.935], [-4.858, 0.008, 0.935], [-4.858, 3.253, 0.935], [-3.239, 2.62, 1.87], [-3.239, 0.64, 1.87], [0.0, 2.62, 1.87], [0.0, 0.64, 1.87], [-9.716, 2.62, 1.87], [-9.716, 0.64, 1.87], [-6.478, 2.62, 1.87], [-6.478, 0.64, 1.87], [0.0, 0.008, 3.74], [0.0, 3.253, 3.74], [-9.716, 0.008, 3.74], [-9.716, 3.253, 3.74], [-6.478, 0.008, 3.74], [-6.478, 3.253, 3.74], [-3.239, 0.008, 3.74], [-3.239, 3.253, 3.74], [-1.617, 2.602, 4.634], [-1.62, 0.619, 4.71], [-11.335, 2.612, 4.631], [-11.342, 0.634, 4.676], [-8.097, 2.62, 4.657], [-8.094, 0.637, 4.7], [-4.861, 2.616, 4.627], [-4.855, 0.64, 4.681], [-11.349, 5.208, 6.513], [-4.866, 5.233, 6.526], [-1.616, 5.187, 6.562], [-8.082, 5.249, 6.573], [-4.86, 3.259, 6.504], [-11.353, 3.232, 6.515], [-1.603, 3.208, 6.526], [-8.098, 3.262, 6.546], [-9.73, 2.612, 7.408], [-9.74, 0.633, 7.458], [-3.252, 2.588, 7.364], [0.01, 2.55, 7.412], [-6.467, 2.642, 7.424], [-6.447, 0.667, 7.511], [-3.239, 0.613, 7.521], [-0.011, 0.566, 7.55], [-3.244, 3.262, 9.212], [-9.817, 3.262, 9.304], [-6.458, 3.35, 9.299], [-9.994, 0.071, 9.345], [-6.242, 0.168, 9.412], [-12.88, 3.17, 9.311], [-3.363, 0.065, 9.372], [-12.619, 5.188, 9.403], [-8.132, 0.562, 10.063], [-11.356, 2.229, 10.239], [-8.132, 2.715, 10.508], [-4.856, 3.004, 10.37], [-1.637, 2.678, 10.53], [-4.739, 0.804, 11.445], [-2.362, 0.057, 11.665], [-8.368, 0.097, 11.951], [-12.771, 0.182, 11.93], [-10.509, 4.075, 12.453], [-10.428, 1.407, 12.573], [-6.074, 4.595, 12.911], [-3.982, 3.035, 12.739], [-12.506, 2.737, 12.899], [-1.684, 3.996, 13.661], [-1.58, 1.36, 13.668], [-8.238, 3.828, 13.866], [-8.213, 1.423, 13.943], [-5.928, 2.558, 14.509], [-12.269, -0.057, 14.557], [-10.483, 2.748, 14.802], [-4.018, 0.405, 14.124], [-3.17, 2.692, 15.272], [-9.624, 0.028, 15.553], [-0.29, 2.675, 15.395], [-6.867, 0.064, 15.537], [-4.944, 1.362, 16.631], [-11.481, 3.982, 16.926], [-11.438, 1.347, 16.814], [-4.967, 4.009, 16.642], [-1.794, 0.041, 16.608], [-8.164, 2.67, 16.809], [-0.55, 2.57, 17.804], [-6.73, 0.078, 18.132], [-3.168, 2.691, 17.899], [-9.575, 0.059, 18.23], [-3.98, 0.095, 18.84], [-10.265, 2.576, 18.932], [-12.323, 0.216, 19.045], [-5.956, 2.732, 18.802]]}, "structure_relaxed_in_r2scan": {"lattice_angstrom": [[0.0, 5.226, 0.0], [-12.955, 0.0, 0.0], [6.22, -2.258, 35.178]], "species": ["Zn", "Zn", "Zn", "Zn", "Zn", "Zn", "Zn", "Zn", "Zn", "Zn", "Zn", "Zn", "Zn", "Zn", "Zn", "Zn", "Er", "Zn", "Er", "Zn", "Zn", "Er", "O", "O", "O", "O", "O", "O", "O", "Zn", "Zn", "O", "Zn", "Zn", "Zn", "Zn", "O", "Zn", "O", "O", "O", "Zn", "O", "O", "O", "O", "Zn", "Zn", "Zn", "Zn", "Zn", "O", "Zn", "O", "Zn", "O", "Zn", "O", "Zn", "O", "Zn", "O", "Zn", "O", "Zn", "O", "Zn", "O", "Zn", "O", "Zn", "O", "Zn", "O", "Zn", "O", "Zn", "O", "Zn", "O", "Zn", "O", "Zn", "O", "Zn", "O", "Zn", "O", "Zn", "O", "Zn", "O", "Zn", "O", "Zn", "O", "Zn", "O", "Zn", "O", "Zn", "O", "Zn", "O", "Zn", "O", "Zn", "O", "Zn", "O", "Zn", "O", "Zn", "O", "Zn", "Zn", "Zn", "Zn", "O", "O", "O", "O", "Zn", "O", "Zn", "Zn", "Zn", "O", "O", "O", "O", "O", "O", "Zn", "Zn", "O", "Zn", "Zn", "O", "Zn", "Er", "Zn", "Er", "Zn", "Zn", "Zn", "Zn", "Zn", "Zn", "Zn", "Zn", "Zn", "Zn", "Zn", "Zn", "Zn", "Zn", "Zn", "Zn", "Zn", "Zn", "Zn", "Zn", "Zn", "Zn", "Zn", "Zn", "Zn", "Er", "Er", "Zn", "Zn", "Zn", "Zn", "Zn", "Zn", "Zn", "Zn"], "cartesian_positions_angstrom": [[-7.93, 1.163, -15.718], [-7.922, 3.643, -15.42], [-1.368, 3.704, -15.248], [-1.343, 1.063, -15.266], [-5.716, 5.091, -15.097], [-10.312, 4.542, -14.753], [-12.008, 2.415, -14.491], [-3.806, 1.358, -14.237], [-6.321, 1.844, -13.613], [-12.662, 5.046, -13.602], [-8.416, 5.4, -13.398], [-4.1, 3.721, -13.554], [-2.195, 5.156, -13.027], [-8.577, 2.719, -12.688], [-10.654, 1.042, -12.676], [-6.408, 4.179, -12.807], [-1.269, 2.527, -12.379], [-11.008, 3.491, -12.283], [-4.659, 0.623, -10.823], [-1.516, 5.184, -10.601], [-11.427, 5.333, -10.423], [-8.253, 5.179, -10.479], [-1.516, 3.103, -10.362], [-4.759, 2.671, -10.312], [-11.356, 3.326, -10.252], [-8.147, 3.095, -10.153], [-6.43, 0.492, -9.497], [-3.188, 0.062, -9.437], [-0.066, 0.592, -9.399], [-3.196, 3.173, -9.356], [-6.446, 2.612, -9.359], [-9.847, 0.625, -9.246], [-12.899, 2.57, -9.31], [-9.835, 2.605, -9.276], [-0.011, 5.201, -7.514], [-6.451, 5.196, -7.524], [-12.952, 3.224, -7.475], [-3.214, 5.253, -7.453], [-6.459, 3.214, -7.504], [-3.216, 3.219, -7.426], [-9.73, 3.226, -7.418], [-9.753, 5.196, -7.383], [-8.064, 0.608, -6.581], [-4.861, 0.619, -6.579], [-1.604, 0.621, -6.543], [-11.381, 0.618, -6.525], [-8.084, 2.595, -6.543], [-4.85, 2.602, -6.533], [-1.598, 2.596, -6.514], [-11.354, 2.593, -6.501], [-4.859, 0.006, -4.673], [-4.86, 3.251, -4.681], [-1.616, 0.002, -4.66], [-1.618, 3.25, -4.666], [-11.343, -0.0, -4.648], [-11.337, 3.251, -4.658], [-8.092, 0.004, -4.675], [-8.093, 3.246, -4.687], [-6.478, 2.62, -3.74], [-6.478, 0.64, -3.74], [-3.239, 2.62, -3.74], [-3.239, 0.64, -3.74], [0.0, 2.62, -3.74], [0.0, 0.64, -3.74], [-9.716, 2.62, -3.74], [-9.716, 0.64, -3.74], [-3.239, 0.008, -1.87], [-3.239, 3.253, -1.87], [0.0, 0.008, -1.87], [0.0, 3.253, -1.87], [-9.716, 0.008, -1.87], [-9.716, 3.253, -1.87], [-6.478, 0.008, -1.87], [-6.478, 3.253, -1.87], [-4.858, 2.62, -0.935], [-4.858, 0.64, -0.935], [-1.619, 2.62, -0.935], [-1.619, 0.64, -0.935], [-11.336, 2.62, -0.935], [-11.336, 0.64, -0.935], [-8.097, 2.62, -0.935], [-8.097, 0.64, -0.935], [-1.619, 0.008, 0.935], [-1.619, 3.253, 0.935], [-11.336, 0.008, 0.935], [-11.336, 3.253, 0.935], [-8.097, 0.008, 0.935], [-8.097, 3.253, 0.935], [-4.858, 0.008, 0.935], [-4.858, 3.253, 0.935], [-3.239, 2.62, 1.87], [-3.239, 0.64, 1.87], [0.0, 2.62, 1.87], [0.0, 0.64, 1.87], [-9.716, 2.62, 1.87], [-9.716, 0.64, 1.87], [-6.478, 2.62, 1.87], [-6.478, 0.64, 1.87], [0.0, 0.008, 3.74], [0.0, 3.253, 3.74], [-9.716, 0.008, 3.74], [-9.716, 3.253, 3.74], [-6.478, 0.008, 3.74], [-6.478, 3.253, 3.74], [-3.239, 0.008, 3.74], [-3.239, 3.253, 3.74], [-1.616, 2.598, 4.643], [-1.621, 0.618, 4.699], [-11.334, 2.609, 4.646], [-11.342, 0.632, 4.671], [-8.097, 2.615, 4.671], [-8.092, 0.634, 4.692], [-4.863, 2.613, 4.642], [-4.854, 0.636, 4.679], [-11.351, 5.207, 6.526], [-4.868, 5.224, 6.535], [-1.617, 5.18, 6.559], [-8.081, 5.239, 6.582], [-4.868, 3.249, 6.51], [-11.351, 3.229, 6.516], [-1.607, 3.204, 6.521], [-8.094, 3.254, 6.545], [-9.729, 2.609, 7.43], [-9.736, 0.634, 7.435], [-3.254, 2.579, 7.378], [0.009, 2.546, 7.424], [-6.47, 2.63, 7.458], [-6.447, 0.653, 7.509], [-3.238, 0.602, 7.503], [-0.017, 0.561, 7.53], [-3.235, 3.252, 9.21], [-9.791, 3.278, 9.302], [-6.494, 3.326, 9.32], [-10.015, 0.068, 9.338], [-6.262, 0.147, 9.425], [-12.891, 3.16, 9.303], [-3.336, 0.07, 9.37], [-12.687, 5.196, 9.417], [-8.149, 0.596, 10.054], [-11.362, 2.189, 10.235], [-8.158, 2.702, 10.515], [-4.857, 3.061, 10.405], [-1.634, 2.714, 10.517], [-4.728, 0.782, 11.39], [-2.343, 0.092, 11.628], [-8.38, 0.079, 11.944], [-12.792, 0.167, 11.939], [-10.495, 4.056, 12.482], [-10.441, 1.378, 12.578], [-6.079, 4.63, 12.907], [-4.01, 2.968, 12.76], [-12.514, 2.732, 12.859], [-1.692, 4.006, 13.63], [-1.611, 1.364, 13.672], [-8.237, 3.859, 13.911], [-8.179, 1.445, 13.924], [-5.948, 2.64, 14.58], [-12.253, -0.011, 14.557], [-10.451, 2.724, 14.81], [-4.01, 0.353, 14.166], [-3.158, 2.73, 15.26], [-9.6, 0.064, 15.574], [-0.267, 2.684, 15.358], [-6.864, 0.076, 15.561], [-4.934, 1.385, 16.626], [-11.46, 3.989, 16.896], [-11.426, 1.364, 16.821], [-4.938, 4.04, 16.669], [-1.782, 0.06, 16.581], [-8.167, 2.692, 16.836], [-0.539, 2.597, 17.786], [-6.735, 0.104, 18.144], [-3.149, 2.702, 17.912], [-9.581, 0.068, 18.244], [-3.967, 0.158, 18.83], [-10.247, 2.587, 18.936], [-12.314, 0.235, 19.028], [-5.95, 2.709, 18.796]]}}], "notes_on_the_results": {"notes": ["at electron barriers under 0.37 eV the Fermi level is inside r²SCAN's own conduction band, whose electrons may hold the barrier up", "in its cell the two crystals have mixed, so the interface isn't abrupt: the barrier there is that of the mixed layer found, and not of the contact's own crystal and face, and the interface energy includes the heat of that reaction, as far as this thin cell and short search let it go", "the search could add or remove atoms at the chemical potentials given, as if from a reservoir, and the interface energy includes what that gained; had the two crystals been their only source, with pure elements left over, the same cells would give 0.78 J/m², or less if those elements reacted in turn", "the bulk lattices, and any relaxation that isn't's, with its printed forces, are from older builds, which hold a lanthanide's 4f shell in the core by other PAW files: pslibrary's, with an added f projector"]}, "run_times": ["structure search with the learned potential PET-MAD (178 atoms): 863 s on 16 vCPUs (AMD EPYC).", "r²SCAN relaxation in our DFT code (178 atoms): 218 s on 16 vCPUs (AMD EPYC).", "r²SCAN single point of a contact's cell in our DFT code (178 atoms): 62 s on 32 vCPUs (AMD EPYC).", "r²SCAN single point of the bulk semiconductor in our DFT code (4 atoms): 3 s on 16 vCPUs (AMD EPYC).", "r²SCAN single points of the bulk references in our DFT code, 5 runs (2 to 13 atoms): 3 to 93 s each on 8 vCPUs (AMD EPYC, Intel Xeon)."]}